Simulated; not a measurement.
{"formula": "Hg3CdS4", "space_group": "I-42m", "property": "core-level shift in X-ray photoemission", "of": {"line": "S 2p", "reference": "2H-TaS₂, in space group 194"}, "method": {"name": "r²SCAN without spin–orbit coupling, with a core electron taken out of one atom in a supercell of 64 atoms, and the valence electrons relaxed (ΔSCF). Our own script subtracts the reference crystal's result", "program": "VASP 6.6.1, with our DFT code and pydefect 0.10.1 for a charged supercell's images", "known_error": "In our tests on 31 lines of mostly covalent crystals with a gap and no oxygen or halogen, it missed the measured shifts by 0.3 eV on average, usually too high, and by about 0.9 in diamond, AlN and ZnS, while in ionic oxides most shifts were about 1 eV too high."}, "notes": ["The hole leaves the supercell charged. The screening part includes a correction of +0.18 eV for its periodic images, with the electrons' permittivity of 9.5 to 9.6 that our DFT code gives in r²SCAN.", "Counted from the valence band's top, as the known error's measurements of such crystals are too, a shift tells as much of that top as of the atom's charge. Counted from the Fermi level, as most spectra are, the line would lie higher by up to that top's real distance from the conduction band. The top is r²SCAN's, whose error differs between kinds of state, so a small shift between two crystals with unlike tops may be the functional's.", "A positive shift is a higher binding energy than the reference's. The initial-state part is from the level's depth in the ground state, and the screening part is positive where the hole is screened less well than in the reference. Satellites, vibrations and surfaces are left out.", "The level's depth is from the crystal's own cell, and the screening part from two runs of the supercell with the same settings, with the hole and without. There the hole's atom is a species of its own, and the others may have softer PAW files.", "The reference was calculated at its measured structure.", "The remaining notes are on the crystal's structure and ground state.", "The ground state's two gaps alone don't show whether spin–orbit coupling has inverted the bands."], "caution": "The crystal's structure or ground state is in some doubt; see the notes after the results.", "structure": {"cell": {"a": 5.883, "c": 11.767}, "sites": [["Hg", "2a", 0, 0, 0], ["Hg", "4d", 0, 0.5, 0.25], ["Cd", "2b", 0, 0, 0.5], ["S", "8i", 0.2484, 0.2484, 0.3758]], "relaxed_in": "r²SCAN+rVV10", "starting_structure": "a calculated one from the Alexandria database"}, "values": {"binding_energy_from_the_valence_band_top_eV": 160.85, "binding_energy_shift_eV": 0.04, "initial_state_part_eV": -0.04, "screening_part_eV": 0.08, "counted_from": "the valence band's top", "reference_counted_from": "the Fermi level"}, "ground_state": {"method": "r²SCAN+rVV10", "program": "our DFT code", "energy_above_hull_meV_per_atom": 35, "magnetic_order": "none"}, "notes_on_the_results": {"notes": ["The remaining notes are on the crystal's structure and ground state.", "In r²SCAN+rVV10, a gap as narrow as this crystal's is often half the real one, or less."]}, "run_times": {"this_property": ["Our DFT code, r²SCAN DFPT permittivity and Born charges with their ground state (8 atoms, 147 k-points, 9×9×9 k-mesh for the density and further k-points of its own for the field's response): 63 s on 16 vCPUs (AMD EPYC).", "pydefect, image-charge correction: 2 s on 4 vCPUs (Intel Xeon).", "Its runs, timed or not, include those on its reference."]}}